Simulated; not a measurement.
{"formula": "Li3Dy2HoSe6", "space_group": "C2/m", "property": "electric field gradients and quadrupole couplings", "method": {"name": "r²SCAN", "program": "our DFT code", "known_error": "In our tests on 74 crystals, 83 quadrupole couplings of various elements lay typically 10% from the measured ones, and within 25% four times in five, though small ones can be far off."}, "notes": ["The gradients are for atoms at rest. Vzz is the tensor's principal value of largest size. A coupling is the size of eQVzz/h, for the isotope's tabulated quadrupole moment Q (Stone, IAEA, INDC(NDS)-0833, 2021). A site's number counts its element's sites in the structure's order.", "Any hyperfine field from the 4f moments of Dy and Ho is left out.", "The remaining notes are on the crystal's structure and ground state.", "Dy and Ho are calculated as trivalent, with their 4f electrons held in the core, so those moments and levels are left out. Their PAW files are pslibrary's, regenerated with an added f projector that was set by agreement with VASP.", "The gap in r²SCAN is typically 20 to 30% too narrow, by our tests."], "values": {"sites": {"Li1": {"Vzz_1e21_V_per_m2": 0.009, "asymmetry": 0.3, "Vzz_axis": "at 64° to its shortest bond (to Se)", "isotope": "7Li", "quadrupole_coupling_size_MHz": 0.0089, "highest_NQR_line_MHz": 0.0045}, "Li2": {"Vzz_1e21_V_per_m2": 0.008, "asymmetry": 0.2, "Vzz_axis": "at 53° to its shortest bond (to Se)", "isotope": "7Li", "quadrupole_coupling_size_MHz": 0.0082, "highest_NQR_line_MHz": 0.0041}, "Dy": {"Vzz_1e21_V_per_m2": null}, "Ho": {"Vzz_1e21_V_per_m2": null}, "Se1": {"Vzz_1e21_V_per_m2": -0.37, "asymmetry": 0.47}, "Se2": {"Vzz_1e21_V_per_m2": -0.34, "asymmetry": 0.58}}}, "structure": {"cell": {"a": 7.011, "b": 12.142, "c": 6.894, "beta": 109.82}, "sites": [["Li", "2a", 0, 0, 0], ["Li", "4g", 0, 0.334, 0], ["Dy", "4h", 0, 0.1667, 0.5], ["Ho", "2d", 0, 0.5, 0.5], ["Se", "4i", 0.2514, 0, 0.7508], ["Se", "8j", 0.2501, 0.1661, 0.2489]], "relaxed_in": "r²SCAN", "starting_structure": "a calculated one from the Alexandria database"}, "ground_state": {"method": "r²SCAN", "program": "our DFT code", "energy_above_hull_meV_per_atom": 0, "magnetic_order_without_4f_moments": "none"}, "notes_on_the_results": {"notes": ["In 10²¹ V/m², Vzz comes out as +0.89 (asymmetry 0.00) at Dy and +0.65 (asymmetry 0.07) at Ho. That isn't given as a value, since the 4f electrons are frozen as a round shell, which leaves out their own gradient."]}, "run_times": {"this_property": ["Our DFT code, r²SCAN single point with electric field gradients (12 atoms, 135 k-points): 10 s on 4 vCPUs (AMD EPYC)."]}}